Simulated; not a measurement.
{"formula": "NiPt4Cu4", "space_group": "I4/mmm", "property": "relaxed structure and formation energy", "method": {"name": "r²SCAN", "program": "dft", "known_error": "On magnetic metals in our tests, it missed measured formation enthalpies by 0.08 eV per atom and volumes by 2% on average. Its competing phases and elements may have used any of our builds. Put on one zero, their energies agreed within 0.13 meV per atom in nine of ten, but about one magnetic run in fifty ended in another state."}, "notes": ["A learned potential took the relaxation's first steps, and DFT finished it. No distortion of lower symmetry was looked for, except any that an order of spins or orbitals brings, so the crystal may be unstable against one.", "The values with spin–orbit coupling rest on a further run, with no atom moved and the spins started along c. All the others leave it out.", "The hull is built from a list of measured and predicted phases of these elements, in the same method. Most of those were relaxed by a learned potential and then loosely by DFT, which in a few left the potential's cell as it was.", "In our tests the cohesive energies of 22 transition metals missed by 0.4 eV per atom on average, and a compound carries its elements' errors in proportion.", "The states at the Fermi level are averaged over about 0.1 eV.", "The formation energy is relative to ferromagnetic fcc Ni, fcc Pt and fcc Cu.", "Our list of phases has no other structure of this formula, so none was compared."], "caution": "Some of these results are doubtful; see the notes after them.", "values": {"formation_energy_eV_per_atom": -0.095, "energy_above_hull_meV_per_atom": 73, "cohesive_energy_eV_per_atom": 4.87, "band_gap_eV": 0.0, "states_at_fermi_level_per_eV_per_atom": 0.71, "unenhanced_sommerfeld_coefficient_mJ_per_K2_per_mol_of_atoms": 1.68, "density_g_per_cm3": 15.24, "volume_Å3_per_atom": 13.24, "magnetic_order": "antiferromagnetic", "kind_of_order_is_decided_in_this_method": true, "net_moment_μB_per_formula_unit": 0.0, "formation_energy_with_spin_orbit_eV_per_atom": -0.091, "band_gap_with_spin_orbit_eV": 0.0, "states_at_fermi_level_with_spin_orbit_per_eV_per_atom": 0.67, "dimensions_of_bonding": 3, "is_polar": false, "nearest_neighbours_Å": {"Cu–Cu": 2.59, "Ni–Pt": 2.63}, "neighbours": {"Ni": "8 Pt at 2.63 Å and 4 Cu at 2.74 Å [cuboctahedron]", "Pt": "2 Ni at 2.63 Å, 4 Pt (2 at 2.66 and 2 at 2.67 Å) and 6 Cu (4 at 2.67 and 2 at 2.70 Å) [cuboctahedron]", "Cu": "5 Cu at 2.59 Å, 6 Pt (4 at 2.67 and 2 at 2.70 Å) and 1 Ni at 2.74 Å [cuboctahedron]"}, "shortest_distances_of_other_pairs_Å": {"Ni–Ni": 3.66}, "lowest_mixture_of_other_formulas": [{"formula": "PtCu", "space_group": "R-3m", "share_of_atoms": 0.778, "formation_energy_eV_per_atom": -0.184, "structure_is_from": "the Materials Project"}, {"formula": "Ni3Pt", "space_group": "Pm-3m", "share_of_atoms": 0.148, "formation_energy_eV_per_atom": -0.09, "structure_is_from": "the Materials Project"}, {"formula": "PtCu3", "space_group": "Pm-3m", "share_of_atoms": 0.074, "formation_energy_eV_per_atom": -0.158, "structure_is_from": "the Materials Project"}], "energy_above_that_mixture_meV_per_atom": 73}, "structure": {"cell": {"a": 8.066, "c": 3.662}, "sites": [["Ni", "2a", 0, 0, 0], ["Pt", "8h", 0.3346, 0.3346, 0], ["Cu", "8i", 0.3394, 0, 0]], "relaxed_in": "r²SCAN", "before_relaxation": {"source": "a calculated one from the Alexandria database", "space_group": "I4/mmm", "cell": {"a": 8.148, "c": 3.71}, "sites": [["Ni", "2a", 0, 0, 0], ["Pt", "8h", 0.3344, 0.3344, 0], ["Cu", "8i", 0.3381, 0, 0]]}}, "notes_on_the_results": {"notes": ["Only some starts reach its moments, and DFT often gives such a metal moments that the real one lacks, so this one's may not be real."]}, "run_times": {"relaxation_and_ground_state": ["The learned potential PET-OMat, first guess at the structure, which DFT may not use (9 atoms): 7 s on 4 vCPUs (Intel Xeon).", "r²SCAN single point, 11 runs: from 9 s (9 atoms, 360 k-points, light settings) to 34 s (18 atoms, 160 k-points, spin-polarised, light settings) on 4 vCPUs, summing to 3.6 min.", "r²SCAN single point, 4 runs (spin-polarised): from 20 s (18 atoms, 160 k-points, light settings) to 67 s (36 atoms, 192 k-points, light settings) on 16 vCPUs (AMD EPYC), summing to 2.4 min.", "r²SCAN relaxation, 2 runs (9 atoms, 320 k-points): 16 s (2 steps) and 27 s (6 steps) on 4 vCPUs (AMD EPYC).", "r²SCAN single point with band energies (18 atoms, 540 k-points, bands at 118 k-points, spin-polarised): 54 s on 16 vCPUs (AMD EPYC).", "r²SCAN single point with density of states (18 atoms, 108 k-points, 864-point k-mesh for the density of states, spin-polarised): 23 s on 16 vCPUs (AMD EPYC).", "r²SCAN+SOC single point with density of states (18 atoms, 108 k-points, 864-point k-mesh for the density of states): 2.1 min on 16 vCPUs (AMD EPYC).", "Together these used 1.8 vCPU-hours."]}}